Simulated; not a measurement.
{"formula": "Mn6Fe2Co", "space_group": "P2_1/m", "property": "plasma frequency and Fermi velocity", "method": {"name": "r²SCAN", "program": "The DFT code and BoltzTraP2 26.3.1", "known_error": "In our tests on 28 metals, its plasma frequencies missed the measured ones by 13% in the median and were mostly too high, most of all in the magnets Fe and FeSn, at 1.7 and 2.6 times the measured."}, "notes": ["BoltzTraP2 interpolated the bands from 637 irreducible k-points. The sums over the Fermi surface are at 300 K, without spin–orbit coupling. The plasma frequency is Drude's, unscreened. All electrons are taken to have one mean free path λ, which isn't calculated. Correlations that make electrons heavier are left out.", "These are the figures of the magnetic order that is given, and can change much with that order.", "The remaining notes are on the crystal's structure and ground state.", "r²SCAN puts the magnetic metals Cr, Fe and Co too low in energy beside many of their compounds, so one that has been made can seem unstable, most of all where that element is among its competing phases.", "r²SCAN can give a metal moments that are too large, or that the real one lacks, and can choose the wrong order.", "r²SCAN's large moments on Mn made several metals' volumes over 5% too large in our tests."], "caution": "The crystal's structure or ground state is in some doubt; see the notes after the results.", "values": {"plasma_frequency_eV": 1.6, "rms_fermi_velocity_1e5_m_per_s": 1.67, "resistivity_times_mean_free_path_1e-16_ohm_m2": 35.3, "lowest_plasma_frequency_eV": 0.86, "highest_plasma_frequency_eV": 2.4, "resistivity_times_mean_free_path_along_best_axis_1e-16_ohm_m2": 17.0, "resistivity_times_mean_free_path_along_worst_axis_1e-16_ohm_m2": 105}, "structure": {"cell": {"a": 8.142, "b": 3.723, "c": 7.962, "beta": 103.99}, "sites": [["Mn", "2e", 0.0881, 0.25, 0.2688], ["Mn", "2e", 0.0916, 0.25, 0.6096], ["Mn", "2e", 0.0822, 0.25, 0.9458], ["Mn", "2e", 0.2539, -0.25, 0.5003], ["Mn", "2e", 0.413, 0.25, 0.3848], ["Mn", "2e", 0.5949, -0.25, -0.0566], ["Fe", "2e", 0.4223, 0.25, 0.7291], ["Fe", "2e", 0.7456, 0.25, 0.1667], ["Co", "2e", 0.7509, 0.25, 0.8253]], "relaxed_in": "r²SCAN", "starting_structure": "a calculated one from the Alexandria database"}, "ground_state": {"method": "r²SCAN", "program": "dft", "energy_above_hull_meV_per_atom": 132, "magnetic_order": "antiferromagnetic"}, "notes_on_the_results": {"notes": ["The plasma frequency is 2.40 eV along b, 1.10 at 8° from [101] and 0.86 at 10° from [10−1], with a root mean square of 1.60. On their own k-mesh, these sums have 0.46 states per eV and atom at the Fermi level.", "The resistivity times λ is 17.0 × 10⁻¹⁶ Ω m² along b, 59.3 at 9° from [101] and 105 at 10° from [10−1], with a harmonic mean of 35.3.", "The remaining notes are on the crystal's structure and ground state.", "The crystal's relaxation moved far from the starting structure."]}, "run_times": {"this_property": ["r²SCAN single point with band energies, 6 runs (18 atoms, 384 k-points, spin-polarised): from 92 s (bands at 99 k-points) to 2.8 min (bands at 320 k-points) on 16 vCPUs (AMD EPYC), summing to 14 min.", "BoltzTraP2, band interpolation and Boltzmann transport, 3 runs (18 atoms, 20 bands): from 5 s (99 irreducible k-points) to 7 s (637 irreducible k-points) on 4 vCPUs (AMD EPYC), summing to 17 s.", "Together these used 3.7 vCPU-hours."]}}